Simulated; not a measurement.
{"title": "Diffusion of H through Al₃Sc, as an interstitial", "series": ["H in intermetallic compounds, between the sites", "Light impurities in Al₃Sc, between the sites"], "method": "Plane-wave PAW DFT in VASP 6.6.1, in a neutral periodic cell of the ideal crystal, of fixed size, with no spin–orbit coupling. The supercells have no spin, though PBEsol tested the guest's main structures for a moment. The learned potentials PET-OMat-S 1.0 and PET-MAD-S 1.6 proposed structures and shaped the optimiser's steps, and give none of the values. r²SCAN relaxed them with quicker settings: a coarse 2×2×2 k-mesh, a smearing of 0.2 eV, a cutoff of 400 eV, and softer PAW datasets, some with fewer semicore shells. Those also gave the guest's force constants, by central differences with the host held still. Its final energies are single points at 500 eV, with the recommended or harder datasets, on a 5×5×5 mesh in the coarse mesh's density (Harris's energy), extrapolated from a smearing of 0.1 eV to none. For those each structure was given any symmetry that it had within 0.1 Å, and stretched to those datasets' lattice, which was relaxed at 800 eV. r²SCAN+rVV10, PBEsol and RPBE gave single points at those structures on the coarse mesh, stretched to each one's own lattice (for r²SCAN+rVV10 only to first order, by the pressure), and take r²SCAN's correction for the mesh and its force constants. Each relaxed its own gases and elements.", "search": "Between them the potentials found 11 forms and tried 96 paths. r²SCAN's runs on those that could matter numbered 11 for single points, 5 for relaxations and 4 for searches for saddles. Each new saddle that converged was followed down to its ends. Twenty random cases were searched again, harder and from another seed but with the same potentials. They gave no path that was over 0.02 eV (1%) lower. The guest may push out a host atom that stays near, but the crystal has no other defect. In a real film, grain boundaries are often much faster than the lattice.", "definitions": "A migration barrier is the highest saddle of the lowest path found on which the guest can travel without end in those directions, over its lowest form. Directions are on the conventional cell's three axes. The diffusivity is a lone interstitial's, from harmonic transition-state theory for each hop found, summed over the crystal's network of them. It counts only the guest's own vibrations, and leaves out the host's, tunnelling, recrossing, expansion, melting and changes of phase. The theory fails where a barrier is under a few kT, and an error of 0.1 eV is 0.75 decades at 400 °C. The activation energy and D₀ are those of the tangent to ln D against 1/kT. The permeability is the interstitials' steady flux times a film's thickness, with 1 bar of each named gas on one side and no guest on the other. It assumes a dilute solution, surfaces in equilibrium with the gases, and that no compound of the guest forms, so under a reactive gas it's only a coefficient, to be scaled down to the guest's real activity. A relaxation volume is the defect's swelling of the crystal at a fixed shape: the rise in the cell's pressure times its volume, over the bulk modulus for an even scaling of the perfect crystal. A free crystal's can differ much where the crystal is anisotropic or its atoms shift under pressure, and a small one even in sign. The strain energy is roughly what the even swelling would release, and hasn't been taken off.", "known_errors": "The main method was set against measurements of hydrogen in compounds: 1 of its activation energies was off by 22% (0.10 eV too high). That had too few cases for a verdict. Any other quantity here is unchecked. In tests, a still finer mesh moved barriers by up to 0.04 eV (3%) in eight cases, harder datasets at 600 eV by up to 0.01 eV (1%) in six, and a self-consistent density by as much in five. The fine mesh's own correction can be 0.2 eV (about 10%), so the path that the coarse one chose may not be quite the lowest. The cell's size wasn't tested. Relaxation volumes come from the coarse mesh, and were up to 12% off for five interstitials, and probably about 20% for copper's vacancy, though one doubtful test gave 50%. A hop that seemed to lie well under the highest had only one single point, which can miss its top.", "host": {"name": "Al₃Sc", "structure": "Cu₃Au type", "space_group": "Pm-3m (221)", "r²SCAN lattice constants, Å": [4.087, 4.087, 4.087], "r²SCAN bulk modulus, under a uniform stretch with no relaxation, GPa": 92, "supercell": "108 sites, about 12 Å or more from their images", "formation energy, eV per atom": {"r²SCAN": -0.49, "r²SCAN+rVV10": -0.49, "PBEsol": -0.47, "RPBE": -0.44}, "r²SCAN mean Bader charges, e": {"Al": -0.42, "Sc": 1.25}}, "traps": "In r²SCAN, the Al vacancy binds this guest by 0.64 eV. In r²SCAN, the Sc vacancy binds this guest by 0.15 eV. Such traps lower the effective diffusivity, but not the steady permeation by interstitials.", "values": {"migration barrier in all three dimensions, eV": {"static": {"r²SCAN": 0.15, "r²SCAN+rVV10": 0.16, "PBEsol": 0.21, "RPBE": 0.14}, "with zero-point energies": {"r²SCAN": 0.15, "r²SCAN+rVV10": 0.16, "PBEsol": 0.2, "RPBE": 0.13}}, "agreement": "r²SCAN, r²SCAN+rVV10, PBEsol and RPBE put the lowest static barrier from 0.14 to 0.21 eV, a spread of 47% of r²SCAN's value.", "diffusivity": {"log₁₀ D, with D in m²/s": {"100 °C": {"r²SCAN": -9.0, "r²SCAN+rVV10": -9.1, "PBEsol": -9.6, "RPBE": -8.8}, "400 °C": {"r²SCAN": -8.0, "r²SCAN+rVV10": -8.0, "PBEsol": -8.3, "RPBE": -7.9}, "800 °C": {"r²SCAN": -7.5, "r²SCAN+rVV10": -7.6, "PBEsol": -7.7, "RPBE": -7.5}}, "activation energy at 400 °C, eV": {"r²SCAN": 0.16, "r²SCAN+rVV10": 0.17, "PBEsol": 0.21, "RPBE": 0.15}, "log₁₀ D₀ at 400 °C, with D₀ in m²/s": {"r²SCAN": -6.8, "r²SCAN+rVV10": -6.8, "PBEsol": -6.7, "RPBE": -6.8}}, "r²SCAN's diffusivity of deuterium over that of H": {"100 °C": 0.79, "400 °C": 0.75, "800 °C": 0.72}, "log₁₀ of the permeability, in atoms m⁻¹ s⁻¹": {"under H₂": {"100 °C": {"r²SCAN": 7.5, "r²SCAN+rVV10": 7.8, "PBEsol": 9.1, "RPBE": 6.2}, "400 °C": {"r²SCAN": 12.7, "r²SCAN+rVV10": 12.9, "PBEsol": 13.6, "RPBE": 12.0}, "800 °C": {"r²SCAN": 15.2, "r²SCAN+rVV10": 15.3, "PBEsol": 15.7, "RPBE": 14.7}}}}, "the lowest form, in r²SCAN": {"form": "The guest lies 1.69 Å from the nearest site, which is one of Al.", "guest's nearest atoms' distances, Å": {"Al": [1.82, 1.82], "Sc": [2.07, 2.07]}, "guest's Bader charge, e": -1.08, "guest's Bader volume, Å³": 7.6, "quanta of the guest's vibrations, meV": [87, 124, 141], "relaxation volume, Å³": 2.7, "strain energy of the fixed cell, eV": 0.0, "atoms around the guest (x y z from it, Å)": "Al 0.00 1.76 -0.47; Al 0.00 -0.47 1.76; Sc -1.99 -0.39 -0.39; Sc 1.99 -0.39 -0.39; Al 0.00 -2.51 -0.42; Al 0.00 -0.42 -2.51; Al -2.06 1.66 1.66; Al 2.06 1.66 1.66"}, "the highest saddle for travel in all three dimensions, in r²SCAN": {"on a hop in which": "the guest moves 1.37 Å", "form": "The guest lies 1.53 Å from the nearest site, which is one of Al.", "guest's nearest atoms' distances, Å": {"Al": [1.73, 1.73], "Sc": [1.94]}, "guest's Bader charge, e": -1.02, "guest's Bader volume, Å³": 7.5, "quanta of the guest's vibrations across the path, meV": [148, 189], "relaxation volume, Å³": 4.4, "strain energy of the fixed cell, eV": 0.0, "atoms around the guest (x y z from it, Å)": "Al -0.99 0.44 -1.35; Al 1.35 0.44 0.99; Sc -0.80 -1.57 0.80; Al 1.25 -1.67 -1.25; Sc -0.81 2.46 0.81; Al 1.23 2.48 -1.23; Al -2.89 0.44 0.83; Al -0.83 0.44 2.89; Al 1.22 0.43 -3.24; Al 3.24 0.43 -1.22"}, "path": {"about": "These hops can be repeated without end, with any steps between forms that differ by under 0.35 Å, which are taken to have no barrier and aren't listed. Energies here are r²SCAN's with the quicker settings, which can be 0.1 eV or more off, over form A, which is the lowest. A form with no energy wasn't fully relaxed in DFT, and its shape may be a learned potential's.", "forms": {"A": {"energy, eV": 0.0, "form": "The guest lies 1.69 Å from the nearest site, which is one of Al.", "guest's nearest atoms' distances, Å": {"Al": [1.82, 1.82], "Sc": [2.07, 2.07]}}, "B": {"energy, eV": 0.01, "form": "The guest lies 1.72 Å from the nearest site, which is one of Al.", "guest's nearest atoms' distances, Å": {"Al": [1.84, 1.84, 1.84], "Sc": [1.92]}}}, "hops": [{"from": "A", "to": "B", "in which": "the guest moves 1.37 Å", "top, eV": 0.16}, {"from": "B", "to": "A", "in which": "the guest moves 1.37 Å", "top, eV": 0.16}, {"from": "A", "to": "A", "in which": "the guest moves 0.81 Å", "top, eV": 0.04}]}, "run_times": ["a perfect crystal, relaxed in r²SCAN in VASP, 4 runs (1 to 4 atoms): 45 to 265 s each on 32 vCPUs (AMD EPYC).", "a perfect crystal, relaxed in PBEsol in VASP, 3 runs (1 to 4 atoms): 27 to 106 s each on 32 vCPUs (AMD EPYC).", "a perfect crystal, relaxed in RPBE in VASP, 3 runs (1 to 4 atoms): 27 to 97 s each on 32 vCPUs (AMD EPYC).", "a perfect crystal, relaxed in r²SCAN+rVV10 in VASP, 3 runs (1 to 4 atoms): 52 to 306 s each on 32 vCPUs (AMD EPYC).", "a reference gas, relaxed in r²SCAN in VASP, with its vibrations (2 atoms): 197 s on 16 vCPUs (AMD EPYC).", "a reference gas, relaxed in PBEsol in VASP, with its vibrations (2 atoms): 195 s on 16 vCPUs (AMD EPYC).", "a reference gas, relaxed in RPBE in VASP, with its vibrations (2 atoms): 90 s on 16 vCPUs (AMD EPYC).", "a reference gas, relaxed in r²SCAN+rVV10 in VASP, with its vibrations (2 atoms): 550 s on 16 vCPUs (AMD EPYC).", "single points in r²SCAN and r²SCAN+rVV10 in VASP, with Bader charges by critic2, and r²SCAN's levels on the fine mesh, 6 runs (108 to 109 atoms): 1,318 to 3,668 s each on 32 vCPUs (AMD EPYC, Intel Xeon).", "a PBEsol single point in VASP, on the coarse mesh, 6 runs (108 to 109 atoms): 264 to 441 s each on 16 vCPUs (AMD EPYC, Intel Xeon).", "a RPBE single point in VASP, on the coarse mesh, 6 runs (108 to 109 atoms): 377 to 789 s each on 16 vCPUs (AMD EPYC).", "a search for forms and paths with the learned potential PET-OMat-S 1.0, which only proposes structures (109 atoms): 786 s on 8 vCPUs (AMD EPYC).", "a search for forms and paths with the learned potential PET-MAD-S 1.6, which only proposes structures (109 atoms): 2,963 s on 8 vCPUs (AMD EPYC).", "the choice of the next runs, with any further paths from the learned potential PET-OMat-S 1.0, 7 runs: 2 to 4 s each on 4 vCPUs (AMD EPYC, Intel Xeon).", "a r²SCAN single point in VASP, to screen a proposed structure, 11 runs (109 atoms): 537 to 1,198 s each on 16 vCPUs (AMD EPYC, Intel Xeon).", "a r²SCAN relaxation in VASP, with the guest's force constants, 5 runs (109 atoms): 986 to 1,665 s each on 32 vCPUs (AMD EPYC).", "a r²SCAN search for a saddle in VASP, with the guest's force constants and a descent to its ends, 4 runs (109 atoms): 1,760 to 3,325 s each on 32 vCPUs (AMD EPYC).", "PBEsol single points in VASP, with and without spin, 2 runs (109 atoms): 827 to 938 s each on 16 vCPUs (AMD EPYC, Intel Xeon)."]}